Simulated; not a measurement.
{"formula": "KCo(HCO2)3", "space_group": "C2/c", "property": "lattice thermal conductivity", "of": {"temperature_K": 300}, "method": {"name": "the phonons' Boltzmann equation with three-phonon, four-phonon and isotope scattering but none by spins, and wave-like tunnelling between branches, on forces from r²SCAN+U", "program": "The DFT code, phono3py 4.13 and FourPhonon 1.3, with our own scripts for the force constants", "known_error": "In our tests near 300 K, some in PBEsol, crystals that were too anharmonic for this method or had imaginary modes came out at 0.3 to 4 times the measured value."}, "notes": ["The forces are those of the ferromagnetic state that was calculated, at 0 K. Heat that the spins carry is left out, and so is their scattering of phonons. That scattering would lower the lattice's part, above all where the spins are disordered. In our test at 300 K, MnF₂, MnO and MnTe, and NiO and Fe₂O₃ with a U, came out at 0.7 to 1.4 times their measured conductivities, but Cr₂O₃ at 3.4 times.", "An element's sites are numbered in the order in which the structure lists them.", "Wavevectors q are in the reciprocal axes of the conventional cell.", "The remaining notes are on the crystal's structure and ground state.", "In our tests on oxides, the gap in r²SCAN with a U missed measured ones by 0.5 eV on average, and was about as often too wide as too narrow.", "r²SCAN+U can choose the wrong magnetic order, or give one to a crystal that really has none."], "caution": "Some of these results are doubtful; see the notes after them.", "structure": {"cell": {"a": 10.752, "b": 8.982, "c": 6.819, "beta": 94.53}, "sites": [["K", "4e", 0, 0.1019, 0.25], ["Co", "4c", 0.25, 0.25, 0], ["H", "4e", 0, 0.6206, 0.25], ["H", "8f", 0.1179, 0.4492, 0.4789], ["C", "4e", 0, 0.7434, 0.25], ["C", "8f", 0.1794, 0.4442, 0.3567], ["O", "8f", 0.07, 0.1912, 0.8785], ["O", "8f", 0.1653, 0.3336, 0.2451], ["O", "8f", 0.2452, 0.9503, 0.6585]], "relaxed_in": "r²SCAN+U (U = 2.3 eV on Co)", "starting_structure": "a measured one from the Crystallography Open Database"}, "values": {"conductivity_W_per_m_K": null}, "ground_state": {"method": "r²SCAN+U", "program": "dft", "energy_above_hull_meV_per_atom": 117, "magnetic_order": "ferromagnetic", "kind_of_order_is_decided_in_this_method": false}, "notes_on_the_results": {"notes": ["The conductivity isn't settled, since the calculation gives its phonons a mean width of 75.3% of their frequencies, counting none as over 100%, which is too wide for the method, whose limit is 8%. That width may be the method's error, since the crystal has stiff bonds, with phonons up to 2962 cm⁻¹, and where such bonds swing, as in a molecular ion, this method can overstate four-phonon scattering. Without four-phonon scattering, whose calculated rates are unsure once they are so high, the mean width would be 4.5%. The fitted force constants give no imaginary phonon.", "The solution itself came to 1.05 W/(m K), as a mean over directions. That and the figures below may be far off, and count as no values. In our tests, crystals that were too anharmonic mostly came out at 0.4 to 0.9 times their measured conductivities, but CuI at 4 times. The force constants were fitted to the forces in 70 randomly displaced supercells, with Born charges found by perturbation theory with PBEsol+U, on the crystal as relaxed in that, with a U of 3.32 eV on Co.", "By direction, the solution came to 0.89 W/(m K) along a, 1.26 along b and 1.03 along c, and its principal values are 0.76, 1.14 and 1.26. The lowest lies 32° from the normal to b and c.", "The heat capacity is 2.04 MJ/(m³ K). In displacements as large as classical thermal motion's, the cubic forces are 15% of the harmonic ones. The strongest bonds set that figure, which says little of a loosely held atom. Over all the modes, most of which carry little heat, the phonons' widths are on average 75.3% of their frequencies, and would be 4.5% without four-phonon scattering. Four-phonon collisions make 71% of the scattering of those that carry the heat.", "Half of the heat is carried by phonons below 33 cm⁻¹, and nine tenths below 82, in a spectrum that reaches 2962 and whose widest gap runs from 1692 to 2946. Half is carried by free paths of over 4.4 nm, in modes that hold 0.29% of the heat capacity. Half is carried by phonons that are faster than 2.6 km/s, and half by those that live longer than 1.3 ps. These medians follow whichever modes still carry the heat, so more scattering can raise them.", "By frequency, in steps of 20 cm⁻¹ from zero, the shares of the heat are 5, 56, 22, 6, 3, 1, 1 and 1%, with 5% above 160. By branch, counted from the lowest at each wavevector, the first 6 carry 22, 43, 22, 2, 1 and 1%, and the other 78 together 9%.", "These are the 8 modes with the largest shares of the heat on this mesh of 210 wavevectors, each with its number of equivalent wavevectors, its frequency, speed and lifetime, and their joint share: branch 3 at q = (0, 0, 1/7), ×2, 31 cm⁻¹, 5.2 km/s, 3.2 ps, 9.1%; branch 2 at q = (0, 0, 1/7), ×2, 21 cm⁻¹, 2.9 km/s, 9.4 ps, 8.5%; branch 2 at q = (0, 1/5, 1/7), ×4, 27 cm⁻¹, 2.9 km/s, 3.8 ps, 6.2%; branch 2 at q = (0, 1/5, 0), ×2, 22 cm⁻¹, 2.9 km/s, 5.0 ps, 4.8%; branch 2 at q = (1/3, 0, 0), ×2, 29 cm⁻¹, 2.6 km/s, 3.8 ps, 4.7%; branch 1 at q = (0, 0, 1/7), ×2, 17 cm⁻¹, 2.8 km/s, 4.6 ps, 3.7%; branch 3 at q = (0, 1/5, 0), ×2, 38 cm⁻¹, 4.5 km/s, 1.3 ps, 3.0%; branch 2 at q = (1/3, 1/5, 0), ×4, 35 cm⁻¹, 2.5 km/s, 1.8 ps, 2.9%. The modes nearest Γ also stand for the longer waves that the mesh misses, so their shares, and those of the lowest frequencies, depend on the mesh. The four-phonon rates are sampled at random, so the lifetime and share of a mode that is scattered mostly that way can be far off.", "It would be 72% higher without four-phonon scattering, the same with one isotope of each element, and the same by relaxation times. Tunnelling between modes gives 84% of it, or 0.89 W/(m K), which is left out of the shares of the heat above. Our own correction for the longest sound waves, which phono3py's mesh samples poorly, gives 3% of the conductivity. In grains of 100 nm, whose walls scatter every phonon, it is 1.04 W/(m K), or 99% as much. That includes 0.89 W/(m K) of tunnelling, which was calculated again with the walls' scattering added to the modes' widths. Of the heat in those grains, tunnelling aside, half is carried below 35 cm⁻¹ and nine tenths below 89, and the lowest three branches carry 86%. With tunnelling, the conductivity within such a grain is 0.88 W/(m K) along a, 1.25 along b and 1.01 along c. Tunnelling isn't calculated again for the mean values without four-phonon scattering and with one isotope of each element, but is held at 0.89 W/(m K).", "By the fitted force constants, the lowest optical mode at Γ is 58 cm⁻¹, with 69% of its kinetic energy on O (27% on O2 and 24% on O3) and 24% on C (18% on C2); and the lowest mode of the waves that double the cell, at q = (1/2, 1/2, 1/2), is 52 cm⁻¹, with 42% of its kinetic energy on O (15% on O3 and 14% on O1), 33% on Co and 15% on K. A mode can be low because its atoms are heavy, so these shares needn't show which atom is held most loosely.", "At 300 K its phonons are strongly damped. Heat then also shifts their frequencies, which is left out, and can change the value by a third or more. The widths and the four-phonon share may be too high, and the conductivity too low, since the crystal has stiff bonds, with phonons up to 2962 cm⁻¹, and where such bonds swing, as in a molecular ion, this method can overstate four-phonon scattering. Hydrogen's zero-point motion is large, and its effect on the force constants is left out. In our test, r²SCAN gave LiH 1.5 times its measured conductivity, and NaH 3 times a pressed pellet's.", "A separate calculation of its harmonic spectrum, by frozen waves, found no imaginary mode at its own wavevectors.", "The remaining notes are on the crystal's structure and ground state.", "The lowest calculated mixture of competing phases rests on the fitted energy of Co, with which that metal's compounds are usually off by 0.1 eV for each of its atoms, and seldom by over 0.3. Alloys and other metal-rich compounds of Co are left out in r²SCAN+U, and one of them might lower the mixture.", "The magnetic order is undecided, since the lowest states are too close to rank with confidence.", "The gap depends on the order: in r²SCAN+U and on the same k-points, another state, with opposed spins and no net moment, has a gap that is 0.14 eV wider."]}, "run_times": {"this_property": ["Drawing of randomly displaced supercells: 3 s on 4 vCPUs (AMD EPYC).", "r²SCAN+U single point, 74 runs (spin-polarised): from 13 s (84 atoms, 4 k-points) to 3.9 min (140 atoms, 2×2×2 k-mesh) on 16 vCPUs, summing to 65 min.", "PBEsol+U single point, 2 runs (28 atoms, 30 k-points, spin-polarised): 20 to 26 s each on 4 vCPUs (Intel Xeon).", "PBEsol+U single point (28 atoms, 147 k-points, spin-polarised): 15 s on 16 vCPUs (AMD EPYC).", "PBEsol+U search for the lowest filling of the orbitals (28 atoms, 8 k-points, spin-polarised, light settings): 35 s on 4 vCPUs (Intel Xeon).", "PBEsol+U relaxation (28 atoms, 30 k-points, spin-polarised, 8 steps): 52 s on 16 vCPUs (Intel Xeon).", "PBEsol+U single point with band energies, 2 runs (28 atoms, 147 k-points, spin-polarised): 10 s (bands at 14 k-points) and 32 s (bands at 78 k-points) on 16 vCPUs.", "PBEsol+U DFPT permittivity and Born charges with their ground state (28 atoms, 30 k-points, further k-points of its own for the field's response, spin-polarised): 3.0 min on 16 vCPUs (Intel Xeon).", "phono3py and FourPhonon, phonon Boltzmann transport with three-phonon scattering and randomly sampled four-phonon processes, after a fit of force constants to given forces (28 atoms, 210 three-phonon q-points): 8.7 min on 16 vCPUs (AMD EPYC).", "Together these used 21 vCPU-hours."]}}